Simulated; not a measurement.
{"formula": "LaZn5Ga7", "space_group": "Imm2", "property": "orbital make-up of the electronic states", "method": {"name": "r²SCAN, with Löwdin's projections of the states", "program": "our DFT code", "known_error": "In our tests on 61 crystals, our DFT code and VASP agreed within 0.05 eV on a centre and 1 point on a share nine times in ten, but another choice of orbitals often changes a share by 10 to 60% of itself, and typically moves a centre by 0.1 eV, or by 0.3 for an early metal's d and 0.7 for a metal's p."}, "notes": ["Our DFT code projects the states on free atoms' orbitals, made orthogonal by Löwdin's method, and our own script averages over energy, so counts and shares are approximate.", "A shell's centre is the mean energy of the middle 80% of its filled states, over all its element's atoms, and its marks are the means around their 10% and 90% points. Its count includes its share of the bonds, so a formally empty shell has one too.", "In our tests against measurement (in arXiv:1505.05245 and arXiv:2007.11150), r²SCAN put the d states of Zn and Cd 1.6 to 3.2 eV too high.", "Energies are from the Fermi level, and states are counted down to −12 eV, or −17 for La 5d, Zn 3d, Ga 4s and Ga 4p. A shell may have gaps between its marks, so its centre is a mean and needn't be a level. Weight in a distant band can pull a mark far out, and the centre too.", "Densities of states are of both spins, and are converged to about 5%, except beside narrow peaks and in dips. Those at the Fermi level are averaged over about 0.1 eV, so beside a steep edge they take in its tail.", "The rest of the states lies in shells that aren't named, such as most elements' outer s, or in no orbital, as between the atoms. Most metals' empty p shells aren't projected on, so their neighbours' counts and shares take in part of that weight.", "The d shell of La is wide enough to take in part of the neighbours' states, so its weight in the filled states and at the Fermi level can be too high.", "The f shell of La is empty in the free atom, so its count is mixed in from other states, and its weight in the filled states and at the Fermi level depends much on the projection."], "values": {"filled_shells": {"La 5d": {"electrons_per_atom": 2.6, "centre_eV": -2.94, "lower_mark_eV": -7.6, "upper_mark_eV": -0.6}, "La 4f": {"electrons_per_atom": 0.2, "centre_eV": -1.23, "lower_mark_eV": -4.5, "upper_mark_eV": -0.1}, "Zn 3d": {"electrons_per_atom": 9.9, "centre_eV": -8.04, "lower_mark_eV": -8.5, "upper_mark_eV": -7.6}, "Ga 4s": {"electrons_per_atom": 1.3, "centre_eV": -6.17, "lower_mark_eV": -10.2, "upper_mark_eV": -1.4}, "Ga 4p": {"electrons_per_atom": 2.3, "centre_eV": -4.11, "lower_mark_eV": -8.9, "upper_mark_eV": -0.9}}, "states_at_the_fermi_level_per_eV_per_atom": 0.33, "mean_states_per_eV_per_atom_in_ranges_from_the_fermi_level": {"−1.5 to 0 eV": 0.3, "−0.3 to 0 eV": 0.3, "0 to 0.3 eV": 0.34, "0 to 1.5 eV": 0.41}, "shares_at_the_fermi_level_percent": {"Ga 4p": 42, "Ga 4s": 19, "La 5d": 10, "La 4f": 5, "Zn 3d": 1, "the rest": 23}, "states_at_the_fermi_level_per_eV_per_atom_of_its_element": {"La 5d": 0.44, "La 4f": 0.2, "Zn 3d": 0.012, "Ga 4s": 0.11, "Ga 4p": 0.25}}, "structure": {"cell": {"a": 5.621, "b": 8.969, "c": 8.982}, "sites": [["La", "2a", 0, 0, 0], ["Zn", "2b", 0, 0.5, 0.2771], ["Zn", "8e", 0.2488, 0.2527, 0.2473], ["Ga", "2a", 0, 0, 0.3531], ["Ga", "2a", 0, 0, 0.6447], ["Ga", "2b", 0, 0.5, 0.7155], ["Ga", "4d", 0, 0.2923, 0.4962], ["Ga", "4d", 0, 0.3534, 0.9973]], "relaxed_in": "r²SCAN", "starting_structure": "a calculated one from the Alexandria database"}, "ground_state": {"method": "r²SCAN", "program": "our DFT code", "energy_above_hull_meV_per_atom": 101, "magnetic_order": "none"}, "notes_on_the_results": {"notes": ["Within 1.5 eV of the Fermi level the density of states, per eV and atom and averaged over about 0.1 eV, is highest (0.51) at +1.35 eV. Within 1.5 eV of the Fermi level it is lowest (0.27) at −0.35 eV."]}, "run_times": {"this_property": ["Our DFT code, r²SCAN single point with density of states (13 atoms, 8×8×8 k-mesh, 14×14×14 k-mesh for the density of states): 1.9 min on 16 vCPUs (AMD EPYC)."]}}